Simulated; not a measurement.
{"material": "I-42d SiO₂(001), distorted by relaxation, on Im-3m Ta(100)", "what": "A dielectric film's permittivity, and the inverse capacitance of its ideal interface, calculated in r²SCAN+rVV10", "check_against_measurements": "The interface capacitance from this method failed its check against measurements, so it is only an ideal, abrupt interface's and shouldn't be taken for a real device's. On six measured capacitors it did worse than guessing, being about 60 m²/F too low for two of amorphous Al₂O₃, for which sapphire stood in, and from 7 too low to 9 too high for the others. The permittivities were far better than guessing, but also missed the bars that were set beforehand: the static one through a few crystals with soft modes, and the electronic one narrowly.", "cell": {"method": "Both lattices are from r²SCAN+rVV10 in VASP, and the electrode is strained to fit the film. This is the pair's smallest fit, whose faces needn't be those that would grow. The learned potential PET-MAD, with D3's dispersion, relaxed 32 placings and chose the endings and how the two lie. r²SCAN+rVV10 in our DFT code then relaxed the stack to 0.01 eV/Å, within any symmetry that it nearly had, and with the electrode's last 3 Å held where that potential left it. The DFT runs have no spin. It wasn't searched for unstable modes, and nothing tests whether the two would react.", "film": {"bulk_lattice_lengths_A": [4.886, 4.886, 7.298], "atoms": 36, "thickness_between_outer_atoms_A": 19.0, "plane_at_the_interface_before_relaxing": "1 O"}, "electrode": {"bulk_lattice_lengths_A": [3.294, 3.294, 3.294], "atoms": 12, "thickness_between_outer_atoms_A": 7.6, "plane_at_the_interface_before_relaxing": "2 Ta", "strain_in_the_plane": "+4.9% and +4.9%"}, "shortest_distance_across": "1.93 Å, from the electrode's Ta to the film's O"}, "warnings": ["Some of these results are doubtful; see the notes after them."], "definitions": "The permittivity is along the film's normal. For a film of thickness t, 1/C per area is t/(ε ε₀) plus this one interface's inverse capacitance, and a capacitor's other interface adds its own. t counts from where the film would begin if all its atoms had the density of its middle, and each Å by which that plane is moved into the film adds 11.29/ε m²/F. A negative value only means that the film acts thinner than t. The added oxide thickness is the same quantity in Å of SiO₂. The electrode's imperfect screening is included. A small part of that, the Fermi level's rise within its bands, was worked out from its levels outside the program. Here t counts from 0.65 Å above the electrode's highest atom. Our DFT code's own output counts t from the input's dielectric_boundary, midway between the two sides, and lacks that small part, so it prints another value.", "with_relaxed_ions": {"method": "r²SCAN+rVV10, on 5×5 k-points with 0.15 eV of Gaussian smearing. A charged sheet over the film draws in 3×10¹² electrons per cm², and the values come from a straight line through the potential's change in the film. The ions relax in its field, at 0 K, with the film free along its normal and in shear but clamped in its plane. Constant forces cancel those that the first relaxation left.", "program": "Our DFT code (PAW, 500 eV)", "known_error": "The permittivity was a median of 4% from measurements at room temperature, on 39 crystals, but four of the five measured above 30 came out 18 to 110% too high. The inverse capacitance failed its check, and in trials on about 40 stacks a thicker film, a tighter relaxation or an electrode's finer k-mesh moved it by up to 0.8 m²/F, but for one that then fell into another structure.", "errors_from_the_lines_bend_and_any_leak_alone": {"permittivity": 0.009, "inverse_capacitance_m2_per_F": 0.07}, "static_permittivity": 3.92, "inverse_interface_capacitance_m2_per_F": -2.7, "added_oxide_thickness_A": -0.9}, "with_frozen_ions": {"method": "r²SCAN+rVV10, on 5×5 k-points with 0.15 eV of Gaussian smearing. A charged sheet over the film draws in 3×10¹² electrons per cm², and the values come from a straight line through the potential's change in the film. The ions are frozen.", "program": "Our DFT code (PAW, 500 eV)", "known_error": "The permittivity was 5% too high on average, against 36 measured crystals. This inverse capacitance wasn't compared with measurements. A k-mesh twice as fine moved it by up to 0.3 m²/F on ten electrodes. VASP repeated it within 0.5 on five of the six stacks that had a value in both codes.", "errors_from_the_lines_bend_and_any_leak_alone": {"permittivity": 0.004, "inverse_capacitance_m2_per_F": 0.08}, "electronic_permittivity": 2.3, "inverse_interface_capacitance_m2_per_F": -3.3, "added_oxide_thickness_A": -1.1}, "bulk_crystal": {"method": "The dielectric response of the film's bulk crystal in r²SCAN+rVV10, along the film's normal, at 0 K and in a fixed cell", "program": "our DFT code", "known_error": "Against measurements, the electronic value was 5% too high on average (41 crystals). The static one was a median of 5% off (43), but up to 60% too high where a mode is soft, and over three times too high in rutile.", "pressure_at_this_lattice_GPa": -0.3, "static_permittivity": 4.02, "electronic_permittivity": 2.21}, "structure": {"about": "As relaxed above. The first 36 atoms are the film's.", "cell_in_the_plane_A": [[4.886, 0.0], [0.0, 4.886]], "symbols": "O Si O O Si O O Si O O Si O O Si O O Si O O Si O O Si O O Si O O Si O O Si O O Si O Ta Ta Ta Ta Ta Ta Ta Ta Ta Ta Ta Ta", "positions_A": "4.79 0.56 33.98; 0.31 1.85 33.29; 1.78 2.47 33.17; 4.26 2.74 32.34; 2.71 2.93 31.93; 2.47 4.47 31.51; 2.36 2.03 30.63; 2.12 0.49 30.22; 3.01 4.98 28.94; 0.57 0.29 29.82; -0.32 -0.11 28.54; 4.93 0.78 27.25; -0.08 3.23 28.14; 0.29 2.33 26.85; 1.84 2.54 26.45; 4.28 2.73 25.57; 2.74 2.94 25.16; 2.49 4.48 24.77; 2.36 2.04 23.87; 2.12 5.38 23.48; 3.01 4.98 22.19; 0.57 0.28 23.08; -0.32 -0.12 21.80; 4.93 0.78 20.50; -0.08 3.22 21.40; 0.29 2.33 20.11; 1.84 2.53 19.71; 4.28 2.73 18.83; 2.74 2.92 18.42; 2.47 4.46 18.02; 2.36 2.02 17.15; 2.09 0.49 16.75; 3.02 4.93 15.46; 0.58 0.30 16.24; 4.62 4.50 14.98; 4.66 2.89 15.36; 4.69 4.63 6.00; 4.69 2.19 7.32; 4.70 4.63 8.92; 4.70 2.20 10.48; 4.70 4.61 12.17; 4.74 2.21 13.56; 2.25 2.19 6.00; 2.25 4.63 7.32; 2.25 2.19 8.92; 2.26 4.64 10.52; 2.27 2.20 12.08; 2.27 4.68 13.43"}, "notes_on_the_results": {"warnings": ["In the film's middle, bonds have changed by 0.00 Å rms and the spacing by −7.7%. So it is no longer quite the named crystal."]}, "run_times": ["structure search with the learned potential PET-MAD and D3 (48 atoms): 125 s on 16 vCPUs (Intel Xeon).", "r²SCAN+rVV10 relaxation of the stack in our DFT code (48 atoms): 360 s on 16 vCPUs (AMD EPYC).", "r²SCAN+rVV10 gating of the stack with frozen ions in our DFT code (48 atoms): 163 s on 16 vCPUs (AMD EPYC).", "r²SCAN+rVV10 gating of the stack with relaxed ions in our DFT code (48 atoms): 553 s on 16 vCPUs (AMD EPYC).", "r²SCAN+rVV10 dielectric response of the bulk crystal in our DFT code (6 atoms): 30 s on 16 vCPUs (AMD EPYC)."]}